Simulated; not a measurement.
{"formula": "FrPuO4", "space_group": "P4/mmm", "property": "electric field gradients and quadrupole couplings", "method": {"name": "r²SCAN+U (U = 1 eV on Pu)", "program": "dft", "known_error": "In our tests on 74 crystals, none a known magnet or with a U, 83 quadrupole couplings lay typically 10% from the measured ones, but small ones can be far off, and in four salts with nearly degenerate d orbitals Fe's Mössbauer splittings were mostly 1.6 to 3 times too large."}, "notes": ["The gradients are for atoms at rest. Vzz is the tensor's principal value of largest size. A coupling is the size of eQVzz/h, for the isotope's tabulated quadrupole moment Q (Stone, IAEA, INDC(NDS)-0833, 2021). A site's number counts its element's sites in the structure's order.", "Spin–orbit coupling is left out, which can move the gradients at and beside Pu. In our tests it moved some heavy elements' by next to nothing, and Bi's in Bi₂Se₃ by over half.", "We haven't compared a gradient at Fr with measurement, so the known error doesn't cover it.", "The gradients are those of the magnetic state, whose order, uneven filling of the orbitals or slight distortion can give a site a gradient or an asymmetry that the structure's symmetry forbids. Where it makes a site's atoms differ, the largest is given. An NQR line leaves out the hyperfine field of that order, which would split it.", "The remaining notes are on the crystal's structure and ground state.", "Nearly all the compounds of Fr from which the hull is built are copies of like elements' compounds, so a missing competing phase is likelier than usual.", "With spin–orbit coupling a gap in r²SCAN+U is usually too narrow, so it needn't be nearer the real one than the gap without.", "r²SCAN+U can choose the wrong magnetic order, or give one to a crystal that really has none."], "caution": "The crystal's structure or ground state is in some doubt; see the notes after the results.", "values": {"sites": {"Fr": {"Vzz_1e21_V_per_m2": -1.78, "asymmetry": 0.0}, "Pu": {"Vzz_1e21_V_per_m2": null}, "O1": {"Vzz_1e21_V_per_m2": 6.38, "asymmetry": 0.55, "Vzz_axis": "at right angles to c (towards a neighbouring Pu)", "isotope": "17O", "quadrupole_coupling_size_MHz": 3.95, "highest_NQR_line_MHz": 1.13}, "O2": {"Vzz_1e21_V_per_m2": 5.28, "asymmetry": 0.0, "Vzz_axis": "along c (towards a neighbouring Pu)", "isotope": "17O", "quadrupole_coupling_size_MHz": 3.27, "highest_NQR_line_MHz": 0.98}}}, "structure": {"cell": {"a": 4.202, "c": 6.445}, "sites": [["Fr", "1a", 0, 0, 0], ["Pu", "1d", 0.5, 0.5, 0.5], ["O", "2e", 0, 0.5, 0.5], ["O", "2h", 0.5, 0.5, 0.2201]], "relaxed_in": "r²SCAN+U (U = 1 eV on Pu)", "starting_structure": "a guess, made by putting other elements into another crystal's structure, with its cell estimated from like compounds, by learned potentials and a fit to DFT's volumes"}, "ground_state": {"method": "r²SCAN+U", "program": "dft", "energy_above_hull_meV_per_atom": 26, "magnetic_order": "antiferromagnetic"}, "notes_on_the_results": {"notes": ["In 10²¹ V/m², Vzz comes out as +120 (asymmetry 0.00) at Pu. That isn't given as a value, since the f shell may be partly filled, and this calculation can't be relied on for which of its orbitals are filled.", "By Löwdin's projections, O1's p orbital along the axis of Vzz holds 1.44 electrons, and the two across it 1.62 each on average; O2's p orbital along the axis of Vzz holds 1.45 electrons, and the two across it 1.57 each on average. These counts move charge from anions to cations, so they compare only between sites with like neighbours, and to about 0.03 electron. In our tests an imbalance of under 0.2 electron followed the gradient poorly.", "The remaining notes are on the crystal's structure and ground state.", "The ground state's moments on plutonium are the spins alone, without the orbital moments that spin–orbit coupling brings. The real moments on plutonium, and their order, may be quite different, or they may vanish.", "The electrons with a U may settle in several states, and this is the lowest that a search found in this cell."]}, "run_times": {"this_property": ["r²SCAN+U single point with electric field gradients (12 atoms, 200 k-points, spin-polarised): 88 s on 4 vCPUs (Intel Xeon).", "r²SCAN+U single point (12 atoms, 200 k-points, spin-polarised): 90 s on 4 vCPUs (Intel Xeon).", "Together these used 12 vCPU-minutes."]}}